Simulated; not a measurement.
{"formula": "HfTe2", "space_group": "P-3m1", "property": "dilute substitutional solute", "of": {"solute": "Cu"}, "method": {"name": "r²SCAN+rVV10 supercell, relaxed in a fixed cell and corrected for its strain", "program": "dft", "known_error": "In pure non-magnetic metals, plain r²SCAN missed 22 measured heats of solution by 0.13 eV on average and up to 0.5, 32 changes of volume by 0.6 Å³ and up to 3.8, with transition metals' the worst, and 18 bindings with a vacancy by 0.07 eV and up to 0.2, and all three heats at saturation were 0.3 to 0.7 eV too high; no compound was checked."}, "notes": ["One atom of Cu took the place of one of Hf or Te in a supercell of 54 atoms that repeats every 11.9 Å, and the atoms were relaxed in the fixed cell. Each of two unlike sites was calculated.", "The values leave out spin–orbit coupling."], "values": {"replaces": "Hf", "heat_of_solution_from_its_element_eV": 1.16, "chemical_potential_of_the_replaced_atom_for_that_heat_from_its_element_eV": -2.89, "heat_of_solution_at_saturation_eV": 1.32, "change_of_volume_Å3_per_solute_atom": -5.8, "solute_moment_μB": 0.3}, "structure": {"cell": {"a": 3.977, "c": 6.758}, "sites": [["Hf", "1a", 0, 0, 0], ["Te", "2d", "1/3", "2/3", 0.2579]], "relaxed_in": "r²SCAN+rVV10", "starting_structure": "a calculated one from the Materials Project"}, "ground_state": {"method": "r²SCAN+rVV10", "program": "dft", "energy_above_hull_meV_per_atom": 0, "magnetic_order": "none"}, "notes_on_the_results": {"notes": ["Its heat of solution on Hf is 1.16 eV, counted from fcc Cu (space group Fm-3m). That is for the growth of the host that favours the solute most, with a chemical potential, counted from the element at 0 K, of −2.89 eV for Hf, in equilibrium with solid HfTe₅ from the Materials Project. The heat would be 1.98 eV on Te, in the growth that favours each. So those differences needn't be site preferences. The Cu prefers the site of Hf to that of Te by 2.08 eV where the host is grown poorest in Hf, and the site of Te to that of Hf by 1.69 eV where it is poorest in Te. At saturation the heat on Hf is 1.32 eV, with chemical potentials, counted from the elements at 0 K, of −0.16 eV for Cu and −2.89 eV for Hf, in equilibrium with solid HfTe₅ from the Materials Project and solid Cu₂HfTe₃ from the Materials Project. The higher the heat at saturation, the less dissolves.", "With the Cu on Hf, relaxing moves the nearest atoms: 6 Te by 0.08 Å inwards. The Cu stays on the site, and as nearest neighbours has 6 Te at 2.80 Å. By the cell's stress and the host's bulk modulus, each atom of Cu would shrink the crystal by 5.8 Å³, or 19% of a mean atom's volume. The Cu has a moment of 0.26 μB. A real solute's may fluctuate or be screened, which this calculation can't show, and its size and heat depend on it. The cell has a net moment of 1.34 μB, along the solute's.", "On Te the Cu would change the volume by −9.3 Å³, has next to no moment, and has 3 Hf at 2.79 Å.", "No site between the atoms was calculated. Each cell was relaxed again after the Cu had been pushed 0.3 Å off its place, so that no symmetry could hold it. That gained no more than 0.02 eV. A lower form may still have been missed. Zero-point motion and the entropy of vibrations are left out.", "The remaining notes are on the crystal's structure and ground state.", "Spin–orbit coupling takes the ground state's density of states at the Fermi level from 0.12 to 0.21 per eV per atom."]}, "run_times": {"this_property": ["Choice of a supercell: 3 s on 16 vCPUs (Intel Xeon).", "r²SCAN+rVV10 single point (3 atoms, 2,250 k-points): 9 s on 4 vCPUs (AMD EPYC 9R45).", "r²SCAN+rVV10 single point, 2 runs (3 atoms, 2,250 k-points): 16 s each on 4 vCPUs (AMD EPYC).", "r²SCAN+rVV10 single point, 4 runs (54 atoms): from 57 s (18 k-points, spin-polarised) to 3.3 min (5×5×5 k-mesh) on 16 vCPUs (AMD EPYC), summing to 8.8 min.", "r²SCAN+rVV10 relaxation in a fixed cell, 7 runs (54 atoms, 18 k-points): from 34 s (4 steps) to 7.2 min (spin-polarised, 7 steps) on 16 vCPUs (AMD EPYC), summing to 17 min.", "Together these used 7.0 vCPU-hours.", "Its runs, timed or not, include those on the perfect crystal, but not any shared ones behind its elements' energies and its competing phases."]}}